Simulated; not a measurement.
{"formula": "BaSn2S5", "space_group": "Pccn", "property": "relaxed structure and ground state", "method": {"name": "PBE0", "program": "dft", "in_general": "The crystal is relaxed with density functional theory in a plane-wave PAW code, using PBE0, a hybrid functional with a quarter of exact exchange, with spin. DFT starts from a learned potential's guess (PET-MAD or PET-OMat) where that lies near the starting structure, and from the starting structure too where the guess goes far. A few collinear magnetic orders are tried wherever a moment survives, and the relaxation keeps the starting symmetry unless such an order lowers it. All this is at 0 K, for perfectly ordered crystals, without zero-point energy, spin–orbit coupling, a Hubbard U or long-range dispersion forces. Here r²SCAN relaxes each crystal first and searches its magnetic orders. PBE0 then relaxes it again on a coarser k-mesh, and its energy is corrected to the usual mesh by the change that r²SCAN shows between the two. In HSE06, where we tested it, that leaves an error of about 2 meV per atom in an insulator, and up to 20 in a metal. Where both functionals give a crystal no moments and a gap of over 0.15 eV, and r²SCAN shows that the coarser mesh displaces its structure, that is corrected in the same way.", "caveats": ["Here k is in the reciprocal axes of the conventional cell. PBE0 is meant for wide gaps. In our tests, those that it put under 5 eV were 0.5 eV too wide on average, though ZnO's and AgCl's were a little too narrow."]}, "structure": {"cell": {"a": 6.69, "b": 10.697, "c": 11.658}, "sites": [["Ba", "4c", 0.25, 0.25, 0.2002], ["Sn", "8e", 0.2468, 0.5591, 0.4747], ["S", "4d", 0.25, 0.75, 0.3527], ["S", "8e", 0.0494, 0.5263, 0.646], ["S", "8e", 0.071, 0.1328, 0.4345]], "relaxed_in": "PBE0", "starting_structure": "a measured one from the Crystallography Open Database", "before_relaxation": {"space_group": "Pccn", "cell": {"a": 6.674, "b": 10.607, "c": 11.394}, "sites": [["Ba", "4c", 0.25, 0.25, 0.198], ["Sn", "8e", 0.2465, 0.5596, 0.4728], ["S", "4d", 0.25, 0.75, 0.3455], ["S", "8e", 0.0501, 0.5292, 0.6492], ["S", "8e", 0.0702, 0.1349, 0.4349]]}}, "values": {"volume_Å3_per_atom": 26.07, "density_g_per_cm3": 4.26, "formation_energy_eV_per_atom": -0.957, "band_gap_eV": 3.31, "least_direct_gap_eV": 3.38, "magnetic_order": "none"}, "measured": ["Measured at an unlisted temperature: a = 6.674 Å, b = 10.607 Å and c = 11.394 Å (Luo et al., Inorganic Chemistry, 2012; COD 4331672). The relaxed volume is 3.4% larger. In the measured cell, the relaxed fractional coordinates put every atom within 0.09 Å of its measured place."], "notes_on_the_results": {"notes": ["Relaxed BaSn₂S₅: space group Pccn, 32 atoms in the primitive cell, 26.07 Å³ per atom, 4.26 g/cm³", "Neighbours: Ba has 10 S at 3.24 to 3.60 Å. Sn has 5 S at 2.42 to 2.60 Å [SnS₅ trigonal bipyramid]. S1 has 2 Sn at 2.49 Å (110° apart) and 2 Ba at 3.40 Å. S2 has 2 Sn at 2.42 and 2.60 Å (91° apart) and 2 Ba at 3.31 and 3.60 Å. S3 has 2 Sn at 2.43 and 2.54 Å (95° apart) and 2 Ba at 3.24 and 3.55 Å. The shortest Sn–Sn distance is 3.58 Å.", "Formation energy: −0.957 eV per atom, from bcc Ba (space group Im-3m), grey Sn (space group Fd-3m) and orthorhombic S₈ (space group Fddd).", "Magnetism: no moments.", "r²SCAN had relaxed the crystal to 26.03 Å³ per atom.", "Band gap (PBE0): 3.31 eV, indirect, from a point near k = (0.18, 0.3, 0.35) to Γ. The least direct gap is 3.38 eV, at Γ. On this structure r²SCAN's gap is 2.12 eV, from a point near k = (0, 0, 0.39) to Γ, and its least direct gap is 2.19 eV. Here k is in the reciprocal axes of the conventional cell. PBE0 is meant for wide gaps. In our tests, those that it put under 5 eV were 0.5 eV too wide on average, though ZnO's and AgCl's were a little too narrow."]}, "run_times": {"this_calculation": ["The learned potential PET-MAD, first guess at the structure, which DFT may not use (32 atoms): 12 s on 4 vCPUs (AMD EPYC).", "r²SCAN single point, 2 runs (32 atoms, 12 k-points): 14 s and 64 s (spin-polarised) on 4 vCPUs.", "r²SCAN single point, 2 runs (32 atoms, 54 k-points): 9 to 10 s each on 16 vCPUs (AMD EPYC).", "r²SCAN relaxation (32 atoms, 12 k-points, 5 steps): 10 s on 16 vCPUs (AMD EPYC).", "PBE0 relaxation (32 atoms, 12 k-points, 7 steps): 2.0 min on 32 vCPUs (AMD EPYC).", "r²SCAN single point with band energies, 3 runs (32 atoms, 12 k-points): from 12 s (bands at 22 k-points) to 16 s (bands at 48 k-points) on 16 vCPUs (AMD EPYC), summing to 42 s.", "PBE0 single point with band energies (32 atoms, 12 k-points, bands at 3 k-points): 39 s on 32 vCPUs (AMD EPYC).", "Together these used 1.8 vCPU-hours."]}}